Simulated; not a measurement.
{"formula": "TiO2", "space_group": "P4_2/mnm", "property": "each d shell's own U and V, and the gap and moments with them", "method": {"name": "linear response for U and V in r²SCAN, starting from the crystal as relaxed in r²SCAN", "program": "dft", "settings": {"element": "Ti"}, "run_in": "r²SCAN+U+V", "as_run": ["The DFT code calculated U and V by linear response in r²SCAN, without spin and with no atom moved, and repeated that until they were self-consistent."], "by_quantity": ["band gap: r²SCAN with its own U and V"], "in_general": "U, the repulsion within a d shell, and V, that with the ligands' p shells, come from their occupations' response to shifted levels, self-consistently in r²SCAN, on the ground state's structure and magnetic order. A U belongs to its functional and orbitals, here the 2+ ions'. Gaps missed measured ones by 0.4 eV on average in chlorides, bromides and chalcogenides, and 1 in oxides. MnF₂'s is over 3 eV too narrow. The DFT code calculates the states, their responses and each U and V. Our own scripts take means, gaps and orbitals' shares from its outputs, and the middle of any V that it gives only as a range.", "caveats": ["U and V are calculated, but the orbitals on which they act were chosen here partly for giving gaps nearer to some measured ones, perhaps including this crystal's."]}, "notes": ["The DFT code calculated U and V by linear response in r²SCAN, without spin and with no atom moved, and repeated that until they were self-consistent."], "values": {"mean_U_by_linear_response_in_r²SCAN_in_eV": 6.3, "mean_V_to_the_ligands_by_linear_response_in_r²SCAN_in_eV": 1.39, "band_gap_by_r²SCAN+U+V_in_eV": 3.63, "band_gap_by_r²SCAN+U_with_its_own_U_and_no_V_in_eV": 3.15, "largest_moment_of_an_atom_by_r²SCAN+U+V_in_μB": 0}, "structure": {"cell": {"a": 4.597, "c": 2.953}, "sites": [["Ti", "2a", 0, 0, 0], ["O", "4f", 0.3046, 0.3046, 0]], "relaxed_in": "r²SCAN", "starting_structure": "a measured one from the Crystallography Open Database"}, "notes_on_the_results": {"notes": ["U: Ti 6.30 eV. V: Ti–O 1.36 eV at 1.95 Å and 1.45 eV at 1.98 Å.", "Raising the d levels of one Ti atom drives electrons out of its shell at 0.285 per eV with the potential held, and at 0.113 once the other electrons have responded. U is roughly the difference of those two rates' reciprocals.", "Occupations of the natural d orbitals, out of 1: Ti, 1.81 electrons, 0.29, 0.26, 0.13 × 2, 0.10 of each spin.", "Band gap: U and V give 3.63 eV, the same U alone gives 3.15 eV, and plain r²SCAN gives 2.20 eV.", "Within 0.3 eV of the k-mesh's band edges, the valence band is 97% O p, and the conduction band 97% Ti d. Here d is counted on the 2+ ions' orbitals."]}, "run_times": {"this_calculation": ["r²SCAN+U+V self-consistent Hubbard parameters by DFPT with ground states and bands (6 atoms, 32 k-points, 8-point q-mesh): 89 s on 4 vCPUs (Intel Xeon)."]}}